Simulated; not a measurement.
{"series": "Scattering at the faces of Cu (fcc), with an ordered layer of Ni, with one on each of the face's smallest repeats", "what_changes": "the face", "about": "These values are gathered from the members' own records, and the series may have further members that aren't given here. A pair of members is compared in the methods that have both. The methods disagree on it if two put it in opposite orders, each by more than any stated margin, and it's otherwise too close to tell if one is within that margin. Signs are counted likewise. A percentage is null where the mean size is within the margin. Agreement between methods doesn't show that they're right.", "quantities": [{"quantity": "drift_lost", "methods_and_checks": ["Plane-wave PAW DFT in the DFT code gave the probabilities with which the face reflects each Bloch state at the Fermi level of a half-infinite crystal into each other one. Boltzmann's equation then gave what that costs a current along the face, with the crystal's own band velocities and one mean free path for all states. Nothing is fitted. Structures were relaxed in r²SCAN (with rVV10 under a sheet), in cells about 1 nm wide, but for steps and ordered layers. A learned potential first relaxed any defects and roughness, and annealed or melted any cover that was laid at random, which may have ordered. All methods share those structures. Faces and their endings were chosen by their geometry, and not by their energies. drift_lost is 0 for a face that keeps every electron's velocity along it, and 1 for a diffuse one, and it passes 1 where electrons are turned back. One minus it is the specularity that gives a thick film the same resistivity under Fuchs' boundary condition on this crystal's own Fermi surface. That isn't the one that the free-electron formula would fit, nor the share that keeps its wavevector. The added resistivity times the thickness is for one such face on a film that is much thicker than the mean free path, and doesn't depend on that path. Both are means over the current's directions in the face, unless one is named. A point defect's cross-section is the rise in drift_lost over the flat bare face's, times the area for each defect. The atoms are frozen. Left out are roughness on scales beyond the cell, any conduction by surface states or by a covering layer itself, collisions while an electron lingers at the face, and a thin film's own quantised bands. This method missed its lab check. The main method differed from 14 measured rises in resistivity of thin single-crystal films, of 6 elemental metals, by a factor of 1.8 on average (all too low), with a guessed roughness or cover and the other face diffuse. In the one magnet it was over fourfold too low. It differed from 12 measured effects of covering or roughening a face by a factor of 2.0 on average, and on differences between one metal's covers did hardly better than predicting none. Nearly all of those measurements are from one laboratory. No compound has a firm check. Earlier calculations of scattering at faces missed too. For adsorbates in eight small cells, a cutoff of 570 eV, a thicker slab and a denser self-consistent mesh each moved drift_lost by at most 1.5%, four times the summed k-points by at most 3% (but one bare face's by 7%), and a deeper and finer relaxation by at most 6%. Cells 1.5 times as wide moved it by at most 3% for four rough faces and by +13% for an oxidised one, and raised four lone adsorbates' cross-sections by 0 to 23%. A smearing of 0.2 eV can itself change a face's reflections. Quantum wave packets, in tight-binding models fitted to DFT, were run on wide unrelaxed films 4 to 10 nm thick, with a lifetime of 15 fs. Their rise over the bulk's resistivity was the following multiple of this model's for the same finite film: 1.07 to 1.4 for rough Cu(111) and Cu(100), 1.4 to 1.6 for rough Rh(111), 1.6 to 2.4 for rough Mo(100), 0.8 to 0.9 for flat Cu(111), 1.2 to 1.3 for flat Rh(111), and 1.6 to 1.9 for flat Mo(100). On flat Cu(100) they gave a rise of 2 to 4%, where this model gives under 0.5%."], "members": [{"member": "Cu(111)"}, {"member": "Cu(100)"}]}, {"quantity": "one face's added resistivity times the film's thickness, in µΩ cm nm", "methods_and_checks": ["Plane-wave PAW DFT in the DFT code gave the probabilities with which the face reflects each Bloch state at the Fermi level of a half-infinite crystal into each other one. Boltzmann's equation then gave what that costs a current along the face, with the crystal's own band velocities and one mean free path for all states. Nothing is fitted. Structures were relaxed in r²SCAN (with rVV10 under a sheet), in cells about 1 nm wide, but for steps and ordered layers. A learned potential first relaxed any defects and roughness, and annealed or melted any cover that was laid at random, which may have ordered. All methods share those structures. Faces and their endings were chosen by their geometry, and not by their energies. drift_lost is 0 for a face that keeps every electron's velocity along it, and 1 for a diffuse one, and it passes 1 where electrons are turned back. One minus it is the specularity that gives a thick film the same resistivity under Fuchs' boundary condition on this crystal's own Fermi surface. That isn't the one that the free-electron formula would fit, nor the share that keeps its wavevector. The added resistivity times the thickness is for one such face on a film that is much thicker than the mean free path, and doesn't depend on that path. Both are means over the current's directions in the face, unless one is named. A point defect's cross-section is the rise in drift_lost over the flat bare face's, times the area for each defect. The atoms are frozen. Left out are roughness on scales beyond the cell, any conduction by surface states or by a covering layer itself, collisions while an electron lingers at the face, and a thin film's own quantised bands. This method missed its lab check. The main method differed from 14 measured rises in resistivity of thin single-crystal films, of 6 elemental metals, by a factor of 1.8 on average (all too low), with a guessed roughness or cover and the other face diffuse. In the one magnet it was over fourfold too low. It differed from 12 measured effects of covering or roughening a face by a factor of 2.0 on average, and on differences between one metal's covers did hardly better than predicting none. Nearly all of those measurements are from one laboratory. No compound has a firm check. Earlier calculations of scattering at faces missed too. For adsorbates in eight small cells, a cutoff of 570 eV, a thicker slab and a denser self-consistent mesh each moved drift_lost by at most 1.5%, four times the summed k-points by at most 3% (but one bare face's by 7%), and a deeper and finer relaxation by at most 6%. Cells 1.5 times as wide moved it by at most 3% for four rough faces and by +13% for an oxidised one, and raised four lone adsorbates' cross-sections by 0 to 23%. A smearing of 0.2 eV can itself change a face's reflections. Quantum wave packets, in tight-binding models fitted to DFT, were run on wide unrelaxed films 4 to 10 nm thick, with a lifetime of 15 fs. Their rise over the bulk's resistivity was the following multiple of this model's for the same finite film: 1.07 to 1.4 for rough Cu(111) and Cu(100), 1.4 to 1.6 for rough Rh(111), 1.6 to 2.4 for rough Mo(100), 0.8 to 0.9 for flat Cu(111), 1.2 to 1.3 for flat Rh(111), and 1.6 to 1.9 for flat Mo(100). On flat Cu(100) they gave a rise of 2 to 4%, where this model gives under 0.5%."], "members": [{"member": "Cu(111)"}, {"member": "Cu(100)"}]}]}